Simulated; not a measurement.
{"material": "amorphous SiO₂/largely crystalline HfO₂ with an oxide layer of 50% C and 50% Dy", "family": "dipole layers between amorphous silica and largely crystalline hafnia", "design": {"dopant": "Dy", "codopant": "C", "share": 50}, "added_cations_1e14_per_cm2": {"C": 3.63, "Dy": 3.63}, "method": "Learned potentials made this structure. NEP89 quenched the two films, and PET-MAD relaxed them, and then, with every mass set to 25 u, melted the middle of the stack at 5000 K, held it at 3200 K for 4.5 ps, cooled it to 1400 K in 9 ps and then to 100 K, and relaxed it. r²SCAN in our DFT code at 500 eV (PAW, Γ point, dipole correction) then relaxed it for up to 12 steps, towards 0.12 eV/Å. Atoms tagged 0 stayed where the potentials put them, and those tagged 2 moved as one body. The undoped stacks' and crystalline oxides' values were calculated beforehand in our DFT code, with the same PAW files. A threshold shift is the vacuum step of a blank, which is the same stack with a layer of HfO₂, less this stack's. The learned potential is poor for open 4f shells, so it melted Y in place of Dy, and only the DFT relaxation tells the two apart. There Dy is trivalent, with its 4f electrons held in the core, so their levels are left out of the gap. In trials with C alone, no chain of bonds joined the silica to the hafnia in 12 of 16 cells. The shift of such a cell is that of two separate faces with the oxide between them, and not of a bonded gate stack. About half of the carbon was free CO₂.", "check_against_measurements": "This method missed its check: for six elements, differences between mean shifts were 0.32 V off, where 0.25 was allowed and predicting no change gives 0.44. That supports a large change's direction, and not its size. The other quantities are unchecked. No measured shift was compared for C. Measured with Dy alone, in other stacks: about −0.25 V from a 1 nm cap, of which an unknown share reached the interface (Van Elshocht et al., Journal of Vacuum Science and Technology B 27, 209, 2009).", "limits": "There is no silicon channel, gate metal or fixed charge, and the layer was put at the interface by hand. The potentials have no explicit long-range electrostatics. PET-MAD's energies favour large dipoles more than r²SCAN's do, so it probably exaggerates differences between layers. The slab's free faces can set its gap. The melt's height is fixed by an assumed volume for each oxide, which the added thickness mostly repeats.", "note": "This is one small glass. Its step scatters from glass to glass by 0.6 to 1.2 V, depending on the layer, so only the mean of many is a prediction. A state's shares are as our DFT code divides it among the atoms, and another division would give other shares.", "caution": "Some of these results are doubtful; see the notes after them.", "zero_of_the_shifts": "The blank only adds HfO₂ to HfO₂, which should shift nothing, yet its vacuum step lies 0.26 ± 0.05 V from that of the stack with no layer, for an unknown cause. So the zero of these shifts is unsure by about that much, and those from the blank were mostly more negative than the measured ones.", "threshold_shift_of_all_cells_V": {"mean": -0.302, "standard_error": 0.087, "cells": 124, "mean_from_the_stack_with_no_layer": -0.033}, "r2SCAN": {"vacuum_step_hafnia_less_silica_eV": -1.737, "slab_gap_eV": 3.903, "highest_filled_state_shares": {"O": 0.94, "Si": 0.0, "Hf": 0.02, "C": 0.0, "Dy": 0.04}, "lowest_empty_state_shares": {"O": 0.4, "Si": 0.0, "Hf": 0.59, "C": 0.0, "Dy": 0.01}, "threshold_shift_V": 0.276, "largest_force_left_eV_per_angstrom": 1.086, "dopants": {"C": {"effective_coordination_number": 2.24, "oxygen_bond_angstrom": 1.189, "share_of_its_oxygens_on_Si": 0.0, "share_of_its_oxygens_on_Hf": 0.11}, "Dy": {"effective_coordination_number": 5.14, "oxygen_bond_angstrom": 2.243, "share_of_its_oxygens_on_Si": 0.28, "share_of_its_oxygens_on_Hf": 0.56}}, "Si_O_Si_bridges": 44, "oxygens_on_one_Si": 8, "O_O_bonds": 0}, "structure_from_the_learned_potentials": {"cell_angstrom": [10.5, 10.5, 30.0], "elements": "O Si O O O O O O O O O O O Si Si Si O O Si Si O O O O Si Si O Si Si O Si O Si O O O O Si O Si Si O O O Si O O O O O Si O O O O O O O Si O Si O Si O O Si Si Si Si O O O Hf O O Hf Hf O O O O O O O O O O O O Hf O O O Hf O Hf O O O O O O Hf O Hf O O Hf Hf Hf O O Hf O O O Hf Hf O O O O Hf O Hf Hf O Hf O Hf O Hf O O Hf Hf O O O Hf O O O Hf O O O O O C C Dy O O O C O Dy O O C O Dy Dy O O", "tags": "0110011100010000110011011111000110010011100000101001011000011110001100111112112222211121222111121121222111221121222211221121212211222112221112121111111111111111111111", "positions_angstrom": [[9.02, 7.674, 6.197], [8.315, 8.802, 12.51], [2.709, 8.837, 12.76], [6.569, 7.898, 8.807], [5.704, 0.952, 7.849], [8.543, 4.515, 18.392], [4.504, 6.525, 12.906], [2.503, 1.753, 9.853], [7.184, 9.766, 6.259], [5.627, 4.313, 5.631], [6.888, 3.154, 7.516], [1.195, 3.253, 11.638], [9.786, 10.264, 6.157], [10.114, 6.482, 6.535], [3.222, 9.884, 6.477], [6.782, 3.162, 5.887], [8.088, 7.728, 13.748], [5.841, 6.482, 19.328], [4.653, 4.762, 6.897], [9.652, 3.538, 6.172], [5.99, 6.405, 10.626], [1.158, 6.015, 10.954], [3.261, 10.345, 8.029], [5.63, 2.754, 9.883], [4.896, 5.753, 11.596], [2.29, 5.944, 9.721], [2.174, 9.713, 10.232], [7.532, 7.829, 15.277], [9.175, 4.836, 8.794], [6.327, 1.685, 5.397], [5.993, 0.391, 6.325], [6.873, 10.249, 10.084], [2.987, 9.911, 11.628], [0.166, 2.249, 6.03], [3.303, 5.57, 6.472], [8.07, 9.186, 16.151], [5.41, 5.811, 7.862], [2.508, 6.942, 6.889], [4.56, 10.188, 11.399], [5.338, 2.854, 11.467], [7.661, 8.907, 9.526], [2.224, 7.022, 8.482], [3.272, 8.268, 6.397], [9.987, 6.098, 8.127], [8.67, 9.215, 6.688], [1.891, 0.118, 5.856], [8.327, 8.304, 10.915], [4.352, 3.371, 7.733], [6.199, 1.61, 12.032], [10.084, 5.055, 5.725], [0.534, 0.724, 6.559], [9.701, 4.312, 10.236], [1.067, 7.062, 6.178], [2.152, 0.757, 12.261], [5.632, 4.327, 11.996], [8.748, 9.251, 8.309], [8.274, 3.358, 5.316], [9.363, 3.619, 7.755], [5.638, 2.512, 8.322], [3.782, 2.702, 11.892], [6.155, 0.06, 11.517], [3.681, 5.663, 10.475], [0.752, 4.447, 10.61], [4.597, 10.316, 5.757], [0.81, 0.624, 8.189], [6.348, 6.304, 9.062], [2.367, 2.156, 11.414], [8.855, 5.726, 17.147], [2.168, 0.381, 9.079], [7.698, 5.417, 9.058], [6.935, 9.708, 12.638], [1.712, 4.452, 9.261], [9.488, 10.462, 17.049], [0.213, 8.914, 17.718], [6.951, 8.74, 21.107], [1.96, 0.793, 24.252], [10.403, 7.766, 19.343], [2.482, 0.012, 18.479], [3.708, 7.192, 24.683], [3.708, 9.999, 24.624], [7.207, 10.0, 24.632], [7.21, 1.942, 24.682], [3.709, 4.749, 24.629], [0.164, 9.007, 20.978], [7.286, 3.856, 21.017], [0.355, 5.841, 19.729], [8.949, 4.796, 22.676], [9.054, 2.168, 13.3], [8.958, 7.517, 22.868], [8.958, 0.795, 24.254], [5.457, 10.044, 22.67], [5.904, 3.13, 18.616], [8.768, 9.399, 19.181], [5.698, 10.351, 20.642], [8.593, 6.748, 20.494], [1.959, 6.044, 24.256], [1.357, 3.362, 18.72], [0.061, 3.645, 21.074], [8.948, 10.044, 22.67], [0.992, 0.965, 20.423], [7.207, 4.751, 24.637], [5.458, 4.795, 22.675], [5.46, 0.794, 24.256], [5.687, 9.163, 18.905], [2.114, 9.779, 20.507], [2.992, 4.413, 14.581], [3.709, 1.94, 24.682], [0.21, 3.38, 23.156], [2.078, 9.174, 16.856], [1.784, 4.642, 20.43], [1.956, 4.791, 22.674], [3.864, 0.733, 20.52], [3.711, 8.629, 23.153], [1.96, 2.265, 22.864], [5.459, 7.516, 22.87], [1.956, 10.04, 22.669], [4.032, 7.544, 19.249], [8.954, 4.815, 20.548], [0.207, 9.999, 24.622], [0.21, 7.192, 24.682], [3.886, 8.7, 20.977], [9.47, 1.896, 16.329], [0.21, 8.628, 23.152], [2.0, 2.329, 14.766], [7.209, 3.385, 23.159], [9.282, 0.347, 20.483], [7.21, 7.193, 24.684], [3.71, 3.38, 23.156], [9.518, 1.368, 18.746], [2.63, 1.848, 19.319], [0.211, 1.94, 24.681], [8.958, 6.046, 24.259], [5.461, 2.267, 22.87], [3.789, 8.014, 17.336], [7.332, 7.838, 19.395], [5.46, 6.045, 24.26], [8.959, 2.268, 22.868], [0.208, 4.75, 24.627], [3.373, 5.774, 19.892], [10.009, 3.144, 17.672], [3.394, 3.33, 20.781], [1.959, 7.514, 22.866], [7.863, 6.339, 15.976], [7.208, 8.634, 23.156], [10.102, 4.895, 16.573], [3.993, 2.325, 17.856], [6.198, 3.674, 15.15], [8.89, 7.068, 18.053], [9.466, 4.438, 13.52], [5.628, 4.508, 15.706], [2.493, 3.364, 14.671], [3.783, 7.772, 14.453], [0.646, 10.475, 15.923], [1.723, 8.066, 15.202], [5.923, 8.089, 15.311], [9.25, 3.303, 13.42], [1.969, 8.068, 19.334], [5.33, 4.511, 20.253], [3.584, 9.916, 15.584], [5.911, 1.278, 17.392], [5.299, 2.241, 17.952], [9.688, 9.535, 12.85], [5.356, 9.71, 16.704], [0.97, 9.778, 13.903], [5.037, 5.329, 16.282], [7.358, 0.891, 20.636]]}, "structure_after_r2SCAN": {"cell_angstrom": [10.5, 10.5, 30.0], "elements": "O Si O O O O O O O O O O O Si Si Si O O Si Si O O O O Si Si O Si Si O Si O Si O O O O Si O Si Si O O O Si O O O O O Si O O O O O O O Si O Si O Si O O Si Si Si Si O O O Hf O O Hf Hf O O O O O O O O O O O O Hf O O O Hf O Hf O O O O O O Hf O Hf O O Hf Hf Hf O O Hf O O O Hf Hf O O O O Hf O Hf Hf O Hf O Hf O Hf O O Hf Hf O O O Hf O O O Hf O O O O O C C Dy O O O C O Dy O O C O Dy Dy O O", "tags": "0110011100010000110011011111000110010011100000101001011000011110001100111112112222211121222111121121222111221121222211221121212211222112221112121111111111111111111111", "positions_angstrom": [[9.02, 7.674, 6.197], [8.17, 8.593, 12.432], [2.678, 8.752, 12.647], [6.569, 7.898, 8.807], [5.704, 0.952, 7.849], [8.091, 4.283, 17.92], [4.149, 6.173, 12.757], [2.563, 1.744, 9.842], [7.184, 9.766, 6.259], [5.627, 4.313, 5.631], [6.888, 3.154, 7.516], [1.225, 3.219, 11.596], [9.786, 10.264, 6.157], [10.114, 6.482, 6.535], [3.222, 9.884, 6.477], [6.782, 3.162, 5.887], [7.727, 7.442, 13.517], [5.36, 6.306, 18.824], [4.653, 4.762, 6.897], [9.652, 3.538, 6.172], [5.927, 6.464, 10.621], [1.285, 5.937, 10.942], [3.261, 10.345, 8.029], [5.618, 2.638, 9.888], [4.842, 5.623, 11.46], [2.318, 5.853, 9.633], [2.129, 9.713, 10.214], [6.992, 7.617, 14.954], [9.175, 4.836, 8.794], [6.327, 1.685, 5.397], [5.993, 0.391, 6.325], [6.899, 10.251, 10.06], [2.993, 9.869, 11.585], [0.166, 2.249, 6.03], [3.303, 5.57, 6.472], [7.502, 8.951, 15.843], [5.41, 5.811, 7.862], [2.508, 6.942, 6.889], [4.551, 10.186, 11.32], [5.386, 2.795, 11.469], [7.653, 8.901, 9.492], [2.224, 7.022, 8.482], [3.272, 8.268, 6.397], [9.987, 6.098, 8.127], [8.67, 9.215, 6.688], [1.891, 0.118, 5.856], [8.272, 8.2, 10.832], [4.352, 3.371, 7.733], [6.222, 1.548, 12.065], [10.084, 5.055, 5.725], [0.534, 0.724, 6.559], [9.707, 4.326, 10.244], [1.067, 7.062, 6.178], [2.194, 0.74, 12.24], [5.733, 4.297, 11.863], [8.748, 9.251, 8.309], [8.274, 3.358, 5.316], [9.363, 3.619, 7.755], [5.638, 2.512, 8.322], [3.824, 2.7, 11.908], [6.15, 0.019, 11.479], [3.751, 5.429, 10.224], [0.772, 4.412, 10.567], [4.597, 10.316, 5.757], [0.81, 0.624, 8.189], [6.348, 6.304, 9.062], [2.423, 2.141, 11.402], [8.283, 5.501, 16.715], [2.168, 0.381, 9.079], [7.698, 5.417, 9.058], [6.877, 9.613, 12.58], [1.638, 4.41, 9.16], [8.976, 10.285, 16.6], [-0.34, 8.687, 17.208], [6.456, 8.561, 20.603], [1.48, 0.619, 23.753], [9.904, 7.589, 18.858], [2.066, -0.15, 18.084], [3.229, 7.018, 24.185], [3.229, 9.825, 24.126], [6.728, 9.827, 24.133], [6.731, 1.768, 24.184], [3.23, 4.576, 24.131], [-0.302, 8.831, 20.482], [6.802, 3.685, 20.52], [-0.116, 5.693, 19.271], [8.47, 4.622, 22.177], [9.472, 1.494, 12.841], [8.478, 7.344, 22.37], [8.479, 0.622, 23.756], [4.978, 9.87, 22.172], [5.398, 3.136, 18.006], [8.293, 9.231, 18.71], [5.22, 10.185, 20.153], [8.085, 6.572, 19.999], [1.48, 5.87, 23.758], [0.876, 3.194, 18.263], [-0.425, 3.478, 20.59], [8.468, 9.871, 22.172], [0.517, 0.796, 19.956], [6.727, 4.578, 24.139], [4.978, 4.622, 22.176], [4.981, 0.621, 23.757], [5.183, 8.997, 18.415], [1.64, 9.613, 20.031], [1.665, 5.046, 14.515], [3.229, 1.766, 24.183], [-0.27, 3.207, 22.658], [1.576, 8.975, 16.565], [1.292, 4.464, 19.924], [1.477, 4.618, 22.175], [3.393, 0.572, 20.095], [3.231, 8.456, 22.655], [1.48, 2.092, 22.366], [4.98, 7.343, 22.372], [1.477, 9.867, 22.17], [3.565, 7.362, 18.749], [8.47, 4.64, 20.06], [-0.273, 9.826, 24.123], [-0.27, 7.018, 24.183], [3.396, 8.513, 20.475], [8.797, 1.687, 15.811], [-0.27, 8.455, 22.654], [0.955, 2.991, 15.316], [6.73, 3.212, 22.66], [8.814, 0.188, 19.996], [6.731, 7.02, 24.186], [3.23, 3.207, 22.657], [9.096, 1.176, 18.23], [2.163, 1.704, 18.876], [-0.269, 1.767, 24.182], [8.478, 5.872, 23.761], [4.982, 2.094, 22.372], [3.35, 7.793, 16.818], [6.842, 7.677, 18.884], [4.98, 5.871, 23.761], [8.48, 2.095, 22.369], [-0.272, 4.576, 24.129], [2.884, 5.62, 19.409], [9.543, 2.927, 17.054], [2.93, 3.17, 20.299], [1.479, 7.341, 22.368], [7.142, 6.1, 15.676], [6.729, 8.461, 22.658], [9.498, 4.723, 16.01], [3.498, 2.202, 17.402], [5.672, 3.506, 14.833], [8.412, 6.854, 17.592], [9.259, 3.752, 13.242], [4.977, 4.367, 15.169], [1.276, 4.045, 14.918], [3.292, 7.357, 14.298], [0.255, 10.444, 15.672], [1.247, 7.93, 14.889], [5.401, 7.952, 14.871], [9.347, 2.624, 13.052], [1.492, 7.932, 18.751], [4.847, 4.361, 19.774], [2.994, 9.856, 15.277], [5.42, 1.137, 17.025], [4.806, 2.156, 17.472], [9.545, 9.223, 12.877], [4.827, 9.607, 16.236], [0.86, 9.752, 13.708], [4.236, 5.198, 15.536], [6.888, 0.72, 20.138]]}, "notes_on_the_results": {"known_limit": "Where our DFT code holds a lanthanide's 4f shell in the core, it uses pslibrary's PAW files with an added f projector. That projector was set by agreement with VASP, so a repeat in VASP isn't wholly independent. "}, "run_times": ["melt and quench of 2 cells with the learned potential PET-MAD, 64 runs (166 atoms): 3,417 to 6,874 s each on 4 vCPUs (AMD EPYC, Intel Xeon).", "r²SCAN relaxation in our DFT code, 124 runs (166 atoms): 164 to 922 s each on 16 vCPUs (AMD EPYC, Intel Xeon).", "HSE06 single point in our DFT code, 4 runs (166 atoms): 474 to 797 s each on 16 vCPUs (AMD EPYC, Intel Xeon)."]}